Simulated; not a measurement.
{"what": "The passage of one Al atom through monolayer 1H-MoS₂ with one S vacancy in the upper face.", "series": ["Metals through monolayer 1H-MoS₂ with one S vacancy in the upper face (the metal changes)", "Al through monolayer 1H-MoS₂ with one S vacancy in the upper face, under biaxial tension (the strain changes)", "Al through openings in monolayer 1H-MoS₂ (the opening changes)", "Al through sheets with one chalcogen vacancy in the upper face (the sheet changes)"], "method": "Plane-wave PAW DFT in our DFT code, with a smooth cutoff about 450 eV, Gaussian smearing of 0.01 eV, a dipole correction and a search for lower electronic states at each minimum and top. Structures, and every value that names no other method, are from r²SCAN+rVV10 on Γ alone, at its own lattice constant. The values of HSE06+rVV10, rev-vdW-DF2, RPBE are single points at those structures, and not their own minima or saddles. HSE06's rVV10 has our DFT code's own fitted damping. RPBE has no dispersion. Each value under energies includes the change that r²SCAN+rVV10 gave on a Γ-centred 3×3 k-mesh. The periodic cell is neutral, with one guest, and the sheet free-standing, with no substrate, metal film or field. Energies are static, with no zero-point or thermal terms, and with collinear spin and no spin–orbit coupling.", "search": "The learned potential PET-MAD-S 1.6 proposed the structures: it dropped the atom on up to ten spots of each face (or of one, where they're alike) and put it at 16 random places in the sheet, all within 2.4 Å of the defect's middle, and relaxed 14 ways through, of which 3 had their minima relaxed in DFT. The minima and tops given here were then relaxed in r²SCAN+rVV10, with every atom free and the cell fixed, the tops by a climbing elastic band. The atom was also dropped into the widest channel in r²SCAN+rVV10 itself. The path is the lowest over all those hops, which may be joined through copies by symmetry. Hops that looked far lower than the highest weren't climbed. No path was tried on which the atom stays behind in place of one of the sheet's, so a lower route may exist.", "lab_check": "The barriers are unchecked, as we found no measured one for a metal's passage through a known opening. Against related measurements, mostly on supported sheets or bulk crystals, r²SCAN+rVV10 missed two of our marks. Taking a top under the free atom's energy plus 0.3 eV as passable, it gave 4 of 5 reported outcomes (3 of them inferred with DFT's help), but not the only one that was blocked, Au at bilayer silica. For K on graphene it gave a binding 46% (0.46 eV) stronger, and a height just over 7% lower, than those on graphite, against marks of 25% and 7%. It met our marks on 6 bond lengths in graphene's holes (1.2% off on average; 4 are EXAFS fits of N-doped carbon powders) and on adatoms' sites and magnetism (5 of 6 right, but not Co's site).", "known_errors": "The search can miss a lower path or minimum. A second one, with other random starts and twice the effort, moved 5 of 58 random cases' barriers by over 0.1 eV: one down by 0.4 eV (53%), and four up by 8 to 14%. Another learned potential led DFT to a barrier over 0.1 eV lower in 2 of 27 (by 4 to 5%), and to such a deeper minimum in 1 of 28 (by 7% of its binding). Cells about twice as large moved 10 barriers by 0.05 eV on average (1.5% of their mean, but 45% of the smallest), and their binding energies by up to 7%, though the cases that depend most on the k-mesh weren't among them. In 4 cases VASP, on the same structures, differed by up to 0.02 eV in the barrier (at most 8%) and up to 0.13 eV in the binding energy (29% of that one).", "definitions": "A minimum counts if the guest has pulled none of the sheet's atoms from its place and lies within 3.2 Å of the defect's axis, or else only where no other was found. A landing is the lowest such one that an atom dropped from that side relaxed into, which can lie within the sheet, or at which the proposed paths stopped at over 2.1 Å from the middle on that side, if the way from there has the same top. A barrier is the path's top over that landing, so it leaves out the energy to get away again afterwards. The binding energy is the free atom's and the empty sheet's, less that of the deepest minimum that counts, which needn't lie on the path. A height is over the sheet's middle plane, as that lies about the atom. The solid metal is fcc Al.", "empty_sheet": {"cell": "Mo27S53", "unstrained_lattice_constant_A": 3.172, "faces_are_alike": false, "widest_straight_channel_radius_to_the_nuclei_A": 1.76, "cell_moment_muB": {"r²SCAN+rVV10": 0.0, "HSE06+rVV10": 0.0, "rev-vdW-DF2": 0.0, "RPBE": 0.0}, "highest_filled_and_lowest_empty_level_from_the_upper_vacuum_eV": {"r²SCAN+rVV10": [-6.08, -4.83], "HSE06+rVV10": [-6.37, -4.65]}, "about": "This is the lowest form that was found from starts near the plain cut. One whose atoms have hopped to other sites could be lower.", "largest_move_as_the_opening_relaxed_A": 0.1}, "free_atom_moment_muB": {"r²SCAN+rVV10": 1.0, "HSE06+rVV10": 1.0, "rev-vdW-DF2": 1.0, "RPBE": 1.0}, "outcome": "In r²SCAN+rVV10 the cell's moment is 3 μB at the upper landing and 1 at the top, so the barrier assumes that the spin changes freely on the way.", "energies": {"barrier_from_above_eV": {"r²SCAN+rVV10": 4.17, "HSE06+rVV10": 4.04, "rev-vdW-DF2": 4.17, "RPBE": 4.21}, "barrier_from_below_eV": {"r²SCAN+rVV10": 3.59, "HSE06+rVV10": 3.36, "rev-vdW-DF2": 3.83, "RPBE": 3.89}, "binding_energy_eV": {"r²SCAN+rVV10": 2.97, "HSE06+rVV10": 3.28, "rev-vdW-DF2": 2.57, "RPBE": 2.1}, "top_over_the_free_atom_eV": {"r²SCAN+rVV10": 1.2, "HSE06+rVV10": 0.76, "rev-vdW-DF2": 1.6, "RPBE": 2.11}, "deepest_minimum_over_the_solid_metal_eV": {"r²SCAN+rVV10": 0.77}, "top_over_the_solid_metal_eV": {"r²SCAN+rVV10": 4.94}, "deepest_minimum_over_an_adatom_on_the_perfect_sheet_eV": {"r²SCAN+rVV10": -1.39, "HSE06+rVV10": -1.6, "rev-vdW-DF2": -1.07, "RPBE": -1.11}, "top_over_an_adatom_on_the_perfect_sheet_eV": {"r²SCAN+rVV10": 2.78, "HSE06+rVV10": 2.44, "rev-vdW-DF2": 3.1, "RPBE": 3.1}}, "agreement": {"barrier_from_above": "The 4 functionals span 0.17 eV (4% of r²SCAN+rVV10's value), and agree on the sign.", "binding_energy": "The 4 functionals span 1.18 eV (40% of r²SCAN+rVV10's value), and agree on the sign.", "top_over_the_free_atom": "The 4 functionals span 1.35 eV (112% of r²SCAN+rVV10's value), and agree on the sign."}, "rates": {"about": "log₁₀ of the passages a second of an atom at the upper landing, by Arrhenius's law with an assumed, and not calculated, attempt frequency of 10¹³ per second. It leaves out getting away on the far side, and the atom's leaving by easier ways.", "at_100_C": {"r²SCAN+rVV10": -43.3, "HSE06+rVV10": -41.6, "rev-vdW-DF2": -43.3, "RPBE": -43.9, "spread_in_decades": 2.3}, "at_400_C": {"r²SCAN+rVV10": -18.2, "HSE06+rVV10": -17.2, "rev-vdW-DF2": -18.2, "RPBE": -18.5, "spread_in_decades": 1.3}}, "landing_from_above": {"height_A": 2.03, "nearest_neighbours_A": {"Mo": [2.75, 2.75, 2.75]}, "guest_hirshfeld_moment_muB": 0.84, "guest_bader_charge_e": 0.81, "largest_move_of_a_sheet_atom_A": 0.06, "cell_moment_muB": {"r²SCAN+rVV10": 3.0, "HSE06+rVV10": 3.0, "rev-vdW-DF2": 3.0, "RPBE": 3.0}, "highest_filled_and_lowest_empty_level_from_the_upper_vacuum_eV": {"r²SCAN+rVV10": [-5.8, -4.94], "HSE06+rVV10": [-6.17, -4.75]}}, "landing_from_below": {"height_A": -3.28, "nearest_neighbours_A": {"S": [2.54, 2.55, 2.58], "Mo": [3.24]}, "guest_hirshfeld_moment_muB": 0.0, "guest_bader_charge_e": 1.02, "largest_move_of_a_sheet_atom_A": 0.1, "cell_moment_muB": {"r²SCAN+rVV10": 1.0, "HSE06+rVV10": 1.0, "rev-vdW-DF2": 1.0, "RPBE": 1.0}, "highest_filled_and_lowest_empty_level_from_the_upper_vacuum_eV": {"r²SCAN+rVV10": [-5.31, -4.71], "HSE06+rVV10": [-5.78, -4.51]}}, "top_of_the_path": {"height_A": 0.16, "nearest_neighbours_A": {"S": [2.18, 2.26, 2.45], "Mo": [2.38, 2.53, 2.76]}, "guest_hirshfeld_moment_muB": 0.01, "guest_bader_charge_e": 2.19, "sheet_bonds_opened": ["Mo–S from 2.39 to 4.04 Å", "Mo–S from 2.39 to 3.93 Å"], "sheet_bonds_made": ["Mo–S from 3.89 to 2.43 Å"], "largest_move_of_a_sheet_atom_A": 1.46, "cell_moment_muB": {"r²SCAN+rVV10": 1.0, "HSE06+rVV10": 1.0, "rev-vdW-DF2": 1.0, "RPBE": 1.0}, "highest_filled_and_lowest_empty_level_from_the_upper_vacuum_eV": {"r²SCAN+rVV10": [-5.72, -5.14], "HSE06+rVV10": [-6.01, -4.95]}, "energy_of_bending_the_sheet_alone_eV": 6.83}, "path": {"about": "From above to below, in r²SCAN+rVV10, without the finer mesh. Energies count from the landing from above, and the images' include the smearing's entropy.", "steps": [{"minimum_eV": 0.0, "height_A": 2.03, "nearest_neighbours_A": {"Mo": [2.75, 2.75, 2.75]}}, {"hop": "climbed", "top_eV": 4.15, "images_height_A": [2.03, 1.34, 0.16, -0.75, -0.75, -2.29, -2.02, -3.39, -3.28], "images_eV": [0.0, 3.05, 4.15, 1.88, 1.88, 2.2, 1.96, 0.86, 0.59], "images_cell_moment_muB": [3.0, 1.0, 1.0, 1.0, 1.0, 1.0, 1.0, 1.0, 1.0], "its_dips_relaxed": [{"minimum_eV": 1.87, "height_A": -0.77, "nearest_neighbours_A": {"S": [2.19, 2.19, 2.36, 2.43], "Mo": [2.55, 2.74, 2.82]}}]}, {"minimum_eV": 0.59, "height_A": -3.28, "nearest_neighbours_A": {"S": [2.54, 2.55, 2.58], "Mo": [3.24]}}], "crosses_this_far_from_the_axis_A": 2.7, "higher_paths_tops_eV": [4.18, 4.24]}, "structures": {"about": "Cartesian positions in Å, from r²SCAN+rVV10, of the guest and of 24 of the sheet's atoms about its way.", "cell": [[14.276, 8.242, 0.0], [-14.276, 8.242, 0.0], [0.0, 0.0, 17.0]], "empty": ["Mo 3.14 -1.81 -0.03", "Mo 1.53 0.89 -0.08", "S 3.08 0.00 1.52", "S 3.16 0.02 -1.60", "Mo -1.53 0.89 -0.08", "S 0.00 0.00 -1.65", "S -1.54 2.67 1.52", "S -1.60 2.73 -1.60", "S 1.54 2.66 1.52", "S 1.60 2.73 -1.60", "Mo -1.58 -4.56 0.00", "S 0.00 -5.48 1.57", "S 0.00 -5.50 -1.54", "Mo -3.14 -1.81 -0.03", "S -1.54 -2.66 1.52", "S -1.56 -2.75 -1.60", "Mo 1.58 -4.56 0.00", "Mo 0.00 -1.77 -0.08", "S 1.54 -2.66 1.52", "S 1.56 -2.75 -1.60", "S -4.72 -2.73 1.55", "S -4.76 -2.75 -1.55", "S -3.08 0.00 1.52", "S -3.16 0.02 -1.60"], "landing_from_above": ["Al 0.00 0.00 1.97", "Mo 3.16 -1.82 -0.02", "Mo 1.59 0.92 -0.09", "S 3.11 0.00 1.53", "S 3.20 -0.01 -1.60", "Mo -1.59 0.92 -0.09", "S 0.00 0.00 -1.61", "S -1.55 2.70 1.53", "S -1.59 2.77 -1.60", "S 1.55 2.70 1.53", "S 1.59 2.77 -1.60", "Mo -1.59 -4.57 0.00", "S 0.00 -5.48 1.56", "S 0.00 -5.50 -1.55", "Mo -3.16 -1.82 -0.02", "S -1.56 -2.70 1.53", "S -1.60 -2.77 -1.60", "Mo 1.59 -4.57 0.00", "Mo 0.00 -1.84 -0.09", "S 1.56 -2.70 1.54", "S 1.60 -2.77 -1.60", "S -4.74 -2.74 1.55", "S -4.77 -2.75 -1.55", "S -3.11 0.00 1.53", "S -3.20 -0.01 -1.60"], "landing_from_below": ["Al -0.02 -1.83 -3.39", "Mo 3.16 -1.81 -0.05", "Mo 1.54 0.87 -0.08", "S 3.08 -0.02 1.52", "S 3.19 0.03 -1.60", "Mo -1.58 0.94 -0.13", "S -0.01 0.03 -1.66", "S -1.55 2.67 1.52", "S -1.61 2.78 -1.62", "S 1.53 2.65 1.53", "S 1.60 2.74 -1.58", "Mo -1.57 -4.58 -0.02", "S 0.00 -5.47 1.55", "S 0.00 -5.53 -1.56", "Mo -3.16 -1.80 -0.04", "S -1.51 -2.66 1.47", "S -1.62 -2.77 -1.63", "Mo 1.58 -4.58 -0.02", "Mo 0.06 -1.81 -0.15", "S 1.55 -2.67 1.50", "S 1.63 -2.79 -1.65", "S -4.72 -2.72 1.56", "S -4.78 -2.75 -1.55", "S -3.08 0.02 1.50", "S -3.22 0.01 -1.62"], "top_of_the_path": ["Al -0.40 -2.67 0.26", "Mo 3.32 -1.98 0.04", "Mo 1.69 1.41 -0.36", "S 2.94 0.03 1.44", "S 3.22 -0.06 -1.62", "Mo -1.47 0.94 -0.15", "S 0.11 0.25 -1.75", "S -1.45 2.69 1.44", "S -1.61 2.78 -1.66", "S 1.61 2.91 1.40", "S 1.63 3.15 -1.89", "Mo -1.73 -4.82 0.10", "S -0.05 -5.62 1.66", "S -0.05 -5.54 -1.47", "Mo -3.25 -1.92 0.05", "S -1.91 -3.01 1.81", "S -1.76 -2.97 -1.51", "Mo 1.52 -4.64 0.12", "Mo 1.03 -0.77 0.16", "S 1.59 -2.72 1.68", "S 1.50 -2.67 -1.37", "S -4.85 -2.80 1.59", "S -4.81 -2.82 -1.52", "S -3.00 -0.04 1.50", "S -3.13 -0.10 -1.56"]}, "run_times": ["relaxation with r²SCAN+rVV10 in our DFT code (3 atoms): 6 s on 8 vCPUs (AMD EPYC).", "starting structures, relaxed by the learned potential PET-MAD-S 1.6 (80 atoms): 50 s on 4 vCPUs (AMD EPYC).", "r²SCAN+rVV10 relaxations in our DFT code, with searches for lower electronic states, 23 runs (80 to 81 atoms): 90 to 762 s each on 16 vCPUs (AMD EPYC).", "a search for resting places and paths, by the learned potential PET-MAD-S 1.6 (81 atoms): 1,953 s on 8 vCPUs (AMD EPYC).", "r²SCAN+rVV10 climbing elastic band in our DFT code, with a search for lower electronic states at its top, 3 runs (81 atoms): 2,066 to 2,554 s each on 16 vCPUs (AMD EPYC).", "single points in our DFT code, with searches for lower electronic states, by r²SCAN+rVV10, rev-vdW-DF2, RPBE, 5 runs (1 to 81 atoms): 148 to 900 s each on 16 vCPUs (AMD EPYC, Intel Xeon).", "HSE06+rVV10 single point in our DFT code, started from r²SCAN+rVV10's, with searches for lower electronic states, 5 runs (1 to 81 atoms): 21 to 50 s each on one H200.", "single points in our DFT code, with searches for lower electronic states, by r²SCAN+rVV10 (80 atoms): 271 s on 16 vCPUs (Intel Xeon).", "r²SCAN+rVV10 relaxation of the solid metal in our DFT code (1 atoms): 6 s on 8 vCPUs (AMD EPYC)."]}